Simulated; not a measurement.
{"formula": "Nb2GaC", "space_group": "P6_3/mmc", "property": "surface energy and work function", "of": {"face": "(1 0 -1 1)", "terminations": ["C, with Ga at 0.22 Å beneath it as cut", "Ga, with Nb at 0.46 Å beneath it as cut"]}, "method": {"name": "r²SCAN on a slab", "program": "dft", "known_error": "In our r²SCAN tests, work functions were 0.2 eV too low on average and up to 0.7 (37 faces of 16 crystals), and five elements' mean surface energies within 21% of measurement; compounds' are untested."}, "notes": ["The surface stress is rough: in our test on one face of a metal, it went from 0.8 to 1.9 N/m with the mesh and the thickness.", "The cut breaks 25.4 Nb–Nb (3.04 to 3.14 Å), 11.5 Nb–C (2.18 Å), 9.2 Ga–Ga (3.14 Å) and 9.2 Nb–Ga (2.83 Å) bonds per nm², for the two new faces together.", "The slab's two sides differ, so its energy and stress are their means, and any pair of numbers is in the order of the terminations.", "The slab is bare and stoichiometric. A learned potential (PET-OMat) chose its cut and starting positions, from which r²SCAN relaxed it, with its middle held. A reconstruction may have been missed, and no other thickness was tried."], "structure": {"cell": {"a": 3.139, "c": 13.551}, "sites": [["Nb", "4f", "1/3", "2/3", 0.59], ["Ga", "2c", "1/3", "2/3", 0.25], ["C", "2a", 0, 0, 0]], "relaxed_in": "r²SCAN", "starting_structure": "a calculated one from the Materials Project", "slab": {"atoms": 32, "thickness_A": 10.7, "surface_cell": {"a": 3.14, "b": 13.91, "gamma": 83.5}}}, "values": {"mean_surface_energy_J_per_m2": 2.31, "work_function_eV": [4.5, 4.06], "mean_tensile_surface_stress_averaged_over_directions_N_per_m": 1.3, "outer_atoms_move_out_from_slab_middle_A": [{"C": -0.21}, {"Ga": -0.13}]}, "ground_state": {"method": "r²SCAN", "program": "dft", "energy_above_hull_meV_per_atom": 0, "magnetic_order": "none"}, "notes_on_the_results": {"notes": ["Another cut of this face gives 2.23 J/m²."]}, "run_times": {"this_property": ["The learned potential PET-OMat, first guess at the structure, which DFT may not use (8 atoms): 9 s on 4 vCPUs (AMD EPYC).", "The learned potential PET-OMat, screening and relaxations of candidate slabs, 3 runs (at most 112 atoms): from 59 s (1 face) to 3.6 min (13 faces) on 16 vCPUs (AMD EPYC), summing to 5.7 min.", "r²SCAN relaxation in a fixed cell (8 atoms, 144 k-points, cell with vacuum, 4 steps): 38 s on 4 vCPUs (Intel Xeon).", "r²SCAN relaxation in a fixed cell, 4 runs (cell with vacuum): from 3.6 min (32 atoms, 36 k-points, 5 steps) to 20 min (64 atoms, 18 k-points, 7 steps) on 16 vCPUs, summing to 42 min.", "r²SCAN single point, 4 runs (8 atoms): from 12 s (1,620 k-points) to 1.7 min (1,800 k-points) on 4 vCPUs (Intel Xeon), summing to 3.4 min.", "r²SCAN single point, 6 runs: from 35 s (16 atoms, 864 k-points) to 3.4 min (64 atoms, 36 k-points, cell with vacuum) on 16 vCPUs (AMD EPYC), summing to 9.3 min.", "Together these used 16 vCPU-hours.", "These runs were for 5 cuts of its faces together."]}}